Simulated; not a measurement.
{"formula": "Yb2Fe12P7", "space_group": "P-6", "property": "magnetic moments under pressure", "method": {"name": "r²SCAN, from cells of slightly less and more volume with the shape and atoms relaxed, at 0 K", "program": "dft", "known_error": "In our tests of r²SCAN on three strongly magnetic metals, the net moment's fall with pressure was within 12% of the measured one in two of them, but three times too small in YFe₂, and in 29 crystals whose d ln m/d ln V was 1 or more, another meta-GGA found no magnetic order in half, and typically differed by a factor of two in the rest."}, "notes": ["The values leave out spin–orbit coupling.", "The remaining notes are on the crystal's structure and ground state.", "r²SCAN binds trivalent Yb too weakly, by about 0.6 eV for each Yb atom beyond its usual error, and divalent YbCl₂ by 0.4, in our tests against measurement. r²SCAN puts the magnetic metals Cr, Fe and Co too low in energy beside many of their compounds, so one that has been made can seem unstable, most of all where that element is among its competing phases.", "r²SCAN puts ytterbium's filled 4f states too high, which often closes a gap.", "r²SCAN can give a metal moments that are too large, or that the real one lacks, and can choose the wrong order."], "caution": "Some of these results are doubtful; see the notes after them.", "structure": {"cell": {"a": 9.373, "c": 3.561}, "sites": [["Yb", "1a", 0, 0, 0], ["Yb", "1d", "1/3", "2/3", 0.5], ["Fe", "3j", 0.0936, 0.3798, 0], ["Fe", "3j", 0.3904, 0.2144, 0], ["Fe", "3k", 0.0514, 0.7611, 0.5], ["Fe", "3k", 0.5292, 0.1104, 0.5], ["P", "1e", "2/3", "1/3", 0], ["P", "3j", 0.0811, 0.6203, 0], ["P", "3k", 0.2446, 0.0422, 0.5]], "relaxed_in": "r²SCAN", "starting_structure": "a calculated one from the Materials Project"}, "values": {"log_moment_slope_with_log_volume": 1.32, "hydrostatic_bulk_modulus_GPa": 117}, "ground_state": {"method": "r²SCAN", "program": "dft", "energy_above_hull_meV_per_atom": 24, "magnetic_order": "antiferromagnetic", "kind_of_order_is_decided_in_this_method": false}, "notes_on_the_results": {"notes": ["With 2% less and more volume (steps of 0.02 in ln V), and the shape and atoms relaxed, in the same magnetic order, the pressure changes by +2.41 and −2.26 GPa, which is a bulk modulus of 117 GPa. Each 1% of volume changes a by 0.30% and c by 0.40%.", "The integral of the spin density's size, which is 1.56 μB per atom, changes by −2.78% when squeezed and by +2.48% when stretched, so d ln m/d ln V is 1.32.", "Its elastic constants didn't settle whether the structure is mechanically stable, and these results are for it with its symmetry kept.", "The remaining notes are on the crystal's structure and ground state.", "The magnetic order is undecided, since the lowest states are too close to rank with confidence.", "A non-collinear magnetic order, of which none was calculated, is likely to be lower.", "In its magnetic order, a distortion strains the crystal by up to 0.5% and shifts atoms by up to 0.03 Å, which is averaged out in the structure that is given."]}, "run_times": {"this_property": ["r²SCAN relaxation in a fixed cell, 8 runs (42 atoms, 160 k-points, spin-polarised): from 98 min (5 steps) to 3.9 h (8 steps) on 16 vCPUs (AMD EPYC), summing to 21 h.", "r²SCAN relaxation in a fixed cell (42 atoms, 160 k-points, spin-polarised, 5 steps): 4.6 h on 32 vCPUs (Intel Xeon).", "r²SCAN relaxation in a fixed cell, with its SCF unconverged, 2 runs (42 atoms, 160 k-points, spin-polarised): 59 to 81 min each on 16 vCPUs (AMD EPYC).", "r²SCAN relaxation in a fixed cell, out of memory (42 atoms, 160 k-points, spin-polarised): 13 s on 32 vCPUs (AMD EPYC).", "Together these used 528 vCPU-hours."]}}